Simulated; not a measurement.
{"formula": "MgCo6P4", "space_group": "P-6m2", "property": "surface energy and work function", "of": {"face": "(1 0 -1 0)", "terminations": ["Mg, with 2 Co at 1.12 Å beneath it as cut", "Co, with 2 P at 0.65 Å beneath it as cut"]}, "method": {"name": "r²SCAN on a slab", "program": "dft", "known_error": "In our r²SCAN tests on four faces of Fe and Ni, work functions were 0.25 to 1.0 eV too low, and Fe's mean surface energy matched measurement; other magnets' are untested."}, "notes": ["Those differ slightly, which adds to the error of any difference between the runs, and can by itself fail a check.", "The surface stress is rough: in our test on one face of a metal, it went from 0.8 to 1.9 N/m with the mesh and the thickness.", "The moments are sizes, for each element's outermost atoms, however deep those lie. Each is within a sphere whose radius is about 0.4 of its atom's shortest bond, so a change in that bond at the face changes the value by that alone.", "The cut breaks 18.3 Co–Co (2.61 Å), 18.3 Mg–P (2.68 Å), 13.8 Co–P (2.17 to 2.27 Å) and 9.2 Mg–Co (2.80 Å) bonds per nm², for the two new faces together.", "The slab's two sides differ, so its energy and stress are their means, and any pair of numbers is in the order of the terminations.", "The slab is bare and stoichiometric. A learned potential (PET-OMat) chose its cut and starting positions, from which r²SCAN relaxed it, with its middle held. A reconstruction may have been missed, and no other thickness was tried."], "caution": "Some of these results are doubtful; see the notes after them.", "values": {"mean_surface_energy_J_per_m2": 2.03, "work_function_eV": [3.77, 4.85], "mean_tensile_surface_stress_averaged_over_directions_N_per_m": 2.7, "outer_atoms_move_out_from_slab_middle_A": [{"Mg": -0.05}, {"Co": -0.21}], "moment_within_spheres_of_topmost_atoms_μB": [{"Co": 0.73}, {"Co": 0.35}], "their_moment_within_spheres_in_the_crystal_μB": [{"Co": 0.27}, {"Co": 0.49}]}, "structure": {"cell": {"a": 6.501, "c": 3.355}, "sites": [["Mg", "1a", 0, 0, 0], ["Co", "3j", 0.5353, 0.4647, 0], ["Co", "3k", 0.1995, 0.8005, 0.5], ["P", "1c", "1/3", "2/3", 0], ["P", "3k", 0.8148, 0.1852, 0.5]], "relaxed_in": "r²SCAN", "starting_structure": "a measured one from the Crystallography Open Database", "slab": {"atoms": 22, "thickness_A": 11.3, "surface_cell": {"a": 3.35, "b": 6.5, "gamma": 90.0}}}, "ground_state": {"method": "r²SCAN", "program": "dft", "energy_above_hull_meV_per_atom": 0, "magnetic_order": "ferromagnetic", "kind_of_order_is_decided_in_this_method": false}, "notes_on_the_results": {"notes": ["The slab was started in the crystal's magnetic order, and no other was tried, but the spins of some Co atoms near a face turned over.", "Another cut of this face gives 2.04 J/m², as the mean of its two sides.", "The remaining notes are on the crystal's structure and ground state.", "The magnetic order is undecided, since the lowest states are too close to rank with confidence. DFT often gives a metal weak moments that the real one lacks, so this one's may not be real."]}, "run_times": {"this_property": ["The learned potential PET-OMat, first guess at the structure, which DFT may not use (11 atoms): 13 s on 4 vCPUs (Intel Xeon).", "The learned potential PET-OMat, screening and relaxations of candidate slabs, 3 runs (at most 96 atoms): from 46 s (1 face) to 3.5 min (10 faces) on 16 vCPUs (AMD EPYC), summing to 5.7 min.", "r²SCAN relaxation in a fixed cell, 2 runs (spin-polarised, cell with vacuum): 17 min (22 atoms, 66 k-points, 5 steps) and 67 min (55 atoms, 36 k-points, 4 steps) on 16 vCPUs (AMD EPYC).", "r²SCAN single point, 2 runs (spin-polarised, cell with vacuum): 55 s (22 atoms, 153 k-points) and 9.4 min (55 atoms, 81 k-points) on 16 vCPUs (AMD EPYC).", "r²SCAN single point (11 atoms, 2,511 k-points, spin-polarised): 8 s on one H100 GPU.", "r²SCAN relaxation in a fixed cell, with its SCF unconverged (22 atoms, 66 k-points, spin-polarised, cell with vacuum, 1 step): 7.5 min on 16 vCPUs (AMD EPYC).", "r²SCAN single point (11 atoms, 1,836 k-points, spin-polarised): 32 min on 4 vCPUs (Intel Xeon Platinum 8375C).", "r²SCAN relaxation in a fixed cell, 2 runs (44 atoms, 36 k-points, spin-polarised, cell with vacuum, 6 steps): 3.1 to 3.2 min each on 16 vCPUs (AMD EPYC).", "r²SCAN single point, 4 runs (spin-polarised): from 26 s (11 atoms, 1,620 k-points) to 3.4 min (44 atoms, 81 k-points, cell with vacuum) on 16 vCPUs (AMD EPYC), summing to 7.8 min.", "Together these used 34 vCPU-hours and 8 s of an H100.", "These runs were for 4 cuts of its faces together."]}}